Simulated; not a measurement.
{"formula": "Sr2Mg2Ga", "space_group": "C2/c", "property": "electric field gradients and quadrupole couplings", "method": {"name": "r²SCAN", "program": "dft", "known_error": "In our tests on 74 crystals, 83 quadrupole couplings of various elements lay typically 10% from the measured ones, and within 25% four times in five, though small ones can be far off."}, "notes": ["The gradients are for atoms at rest. Vzz is the tensor's principal value of largest size. A coupling is the size of eQVzz/h, for the isotope's tabulated quadrupole moment Q (Stone, IAEA, INDC(NDS)-0833, 2021)."], "caution": "Some of these results are doubtful; see the notes after them.", "values": {"sites": {"Sr": {"Vzz_1e21_V_per_m2": -1.73, "asymmetry": 0.34, "isotope": "87Sr", "quadrupole_coupling_size_MHz": 12.8, "highest_NQR_line_MHz": 2.11}, "Mg": {"Vzz_1e21_V_per_m2": 0.99, "asymmetry": 0.66, "isotope": "25Mg", "quadrupole_coupling_size_MHz": 4.74, "highest_NQR_line_MHz": 1.33}, "Ga": {"Vzz_1e21_V_per_m2": -2.43, "asymmetry": 0.19, "Vzz_axis": "along c", "isotope": "69Ga", "quadrupole_coupling_size_MHz": 10.1, "highest_NQR_line_MHz": 5.06}}}, "structure": {"cell": {"a": 11.448, "b": 7.233, "c": 7.972, "beta": 110.19}, "sites": [["Sr", "8f", 0.1678, 0.0795, 0.141], ["Mg", "8f", 0.085, 0.3761, 0.4508], ["Ga", "4e", 0, 0.7113, 0.25]], "relaxed_in": "r²SCAN", "starting_structure": "a calculated one from the Alexandria database"}, "ground_state": {"method": "r²SCAN", "program": "dft", "energy_above_hull_meV_per_atom": 64, "magnetic_order": "none"}, "notes_on_the_results": {"notes": ["By Löwdin's projections, Ga's p orbital along the axis of Vzz holds 1.10 electrons, and the two across it 1.03 each on average. These counts move charge from anions to cations, so they compare only between sites with like neighbours, and to about 0.03 electron. In our tests an imbalance of under 0.2 electron followed the gradient poorly.", "At Sr and Mg, a coarser mesh of k-points may change the gradient by up to a quarter, or by 0.04 × 10²¹ V/m² where it is small."]}, "run_times": {"this_property": ["r²SCAN single point with electric field gradients, 2 runs (10 atoms): 20 s (648 k-points) and 41 s (1,296 k-points) on 16 vCPUs (AMD EPYC).", "r²SCAN single point (10 atoms, 300 k-points): 15 s on 16 vCPUs (AMD EPYC).", "Together these used 20 vCPU-minutes."]}}